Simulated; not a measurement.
{"formula": "La2S6O21", "space_group": "P-1", "property": "band gap under pressure", "method": {"name": "r²SCAN, from cells of slightly less and more volume with the shape and atoms relaxed, at 0 K", "program": "dft", "known_error": "In our tests of r²SCAN on nine mostly stiff crystals without moments, the gap's dE/d ln V was on average 1.0 eV from the measured one and its dE/dP 7 meV per GPa, though a soft crystal's error per GPa can be many times that."}, "notes": ["The remaining notes are on the crystal's structure and ground state.", "The gap in r²SCAN is typically 20 to 30% too narrow, by our tests."], "values": {"gap_slope_with_pressure_meV_per_GPa": 154, "gap_slope_with_log_volume_eV": -5.43, "least_direct_gap_slope_with_log_volume_eV": -5.43, "hydrostatic_bulk_modulus_GPa": 35.3}, "structure": {"cell": {"a": 6.745, "b": 10.611, "c": 11.671, "alpha": 91.4, "beta": 97.29, "gamma": 95.63}, "sites": [["La", "2i", 0.1085, 0.0968, 0.2622], ["La", "2i", 0.3224, 0.4115, 0.7239], ["S", "2i", 0.0929, 0.8157, 0.4531], ["S", "2i", 0.146, 0.4452, 0.2331], ["S", "2i", 0.1829, 0.1643, 0.9381], ["S", "2i", 0.1947, 0.6725, 0.9121], ["S", "2i", 0.4215, 0.076, 0.7772], ["S", "2i", 0.4591, 0.7016, 0.542], ["O", "2i", -0.0102, 0.917, 0.1171], ["O", "2i", -0.0068, 0.4997, 0.6998], ["O", "2i", 0.0324, 0.4164, 0.1061], ["O", "2i", 0.0452, 0.81, 0.5701], ["O", "2i", 0.0614, 0.2466, 0.6326], ["O", "2i", 0.1682, 0.9407, 0.4203], ["O", "2i", 0.166, 0.7772, 0.8354], ["O", "2i", 0.2051, 0.1683, 0.0623], ["O", "2i", 0.2077, 0.2883, 0.8886], ["O", "2i", 0.2054, 0.3259, 0.2773], ["O", "2i", 0.2212, 0.7029, 0.0324], ["O", "2i", 0.2389, 0.0105, 0.716], ["O", "2i", 0.2729, 0.7275, 0.4435], ["O", "2i", 0.3173, 0.5326, 0.2162], ["O", "2i", 0.3284, 0.5854, 0.8731], ["O", "2i", 0.3793, 0.0942, 0.9116], ["O", "2i", 0.3679, 0.6214, 0.6235], ["O", "2i", 0.4219, 0.3653, 0.5301], ["O", "2i", 0.4097, -0.0022, 0.2095], ["O", "2i", 0.4481, 0.1765, 0.4115], ["O", "2i", 0.469, 0.2024, 0.7377]], "relaxed_in": "r²SCAN", "starting_structure": "a guess, made by putting other elements into another crystal's structure, and relaxing or resizing it with learned potentials"}, "ground_state": {"method": "r²SCAN", "program": "dft", "energy_above_hull_meV_per_atom": 0, "band_gap_eV": 5.06, "magnetic_order": "none"}, "notes_on_the_results": {"notes": ["With 2% less and more volume (steps of 0.02 in ln V), and the shape and atoms relaxed, the pressure changes by +0.75 and −0.67 GPa, which is a bulk modulus of 35.3 GPa. Each 1% of volume changes a by 0.25%, b by 0.16% and c by 0.52%, and the angles too.", "The r²SCAN gap changes by +107 meV when squeezed and by −110 meV when stretched, so dE/d ln V is −5.43 eV and dE/dP is 153.7 meV per GPa.", "The gap stays direct, so the least direct gap has nearly the same slope."]}, "run_times": {"this_property": ["r²SCAN relaxation in a fixed cell, 11 runs (58 atoms, 54 k-points): from 77 s (8 steps) to 4.6 min (6 steps) on 16 vCPUs, summing to 32 min.", "r²SCAN single point with band energies, 3 runs (58 atoms, bands at 42 k-points): from 39 s (12 k-points) to 63 s (16 k-points) on 16 vCPUs (Intel Xeon), summing to 2.6 min.", "Together these used 9.2 vCPU-hours."]}}